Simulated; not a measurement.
{"material": "amorphous Al₁O₁.₂₉N₀.₁₄ on SiGe", "family": "amorphous insulators on silicon, germanium and other cubic channels", "design": {"channel": "SiGe", "host": "Al", "guest": null, "share": 0.1, "nitrogen": 0.1}, "what": "one periodic stack of amorphous Al₁O₁.₂₉N₀.₁₄ and SiGe(001), with two interfaces", "formula": "Al60Ge44N10O91Si44", "method": "A stack is periodic, with two abrupt interfaces on SiGe(001), and has no native oxide, interlayer, hydrogen or fixed charge. The insulator has just enough extra anions to take the electrons of the faces' cut bonds. The channel is an unstrained, ordered cell of eight atoms, and not a random alloy. The insulator was melted and quenched between the faces by the learned potential PET-MAD, with every mass set to 25 u, under restraints that keep the channel whole, its back bonds free of anions, the anions apart and the film unpolarised. Then r²SCAN relaxed it for up to about eight steps at one k-point, with the channel's inner planes held, and lined up the two sides by the potentials at their atoms. The insulator's edges are medians over 6 cells of the glass alone, which PET-MAD quenched and r²SCAN relaxed. They are from PBE0 with 1/ε∞ of exact exchange, in one snapshot of PET-MAD's zero-point and 300 K vibrations. The channel's edges are HSE06's at r²SCAN's lattice, with the valence edge raised as spin–orbit coupling raises r²SCAN's. The code is our DFT code, but for the channel's lattice and spin–orbit shift and the glass's ε∞, which are VASP's.", "check_against_measurements": {"summary": "This method failed its check, against internal photoemission from one group on 12 channels and photoemission from seven groups on silicon. Between channels, a change in the insulator's conduction edge over the channel's valence edge was 0.68 eV off (root mean square), where 0.5 was allowed and predicting no change gives 0.70. A change of insulator was 0.69 eV off for electrons, against 0.64, and 0.87 for holes, against 0.92. Without silica, both were about twice as far off as predicting no change. Against internal photoemission, the conduction edges of insulators other than silica lay 0.5 eV too low on silicon, on average, and 0.5 eV too high on germanium. Barriers for holes were 0.7 eV too high on average, and Al₂O₃'s and HfO₂'s on silicon 0.9 to 2.3 eV too high. Nine of the alloy channels weren't compared, SiGe among them. The channel's gap, which the barrier for electrons subtracts, is unchecked, as are the density, the permittivity and the bonds.", "properties": {}}, "caveats": ["The potential feels no long-range field, and it sets where the ions near the interface end up, and so the interface's dipole. Melting eight pairs again in r²SCAN moved their mean barriers by up to 0.7 eV, and the standard errors leave that out.", "A stack has a gap if r²SCAN gives it over 0.3 eV at its one k-point. The others are averaged in, and the mean is unsound if they are the majority.", "By our own rule, a cell is partly crystallised if its cations' strongest Bragg peak is over half a perfect crystal's. Glassy ones have 0.15 to 0.4 of it, and some lie between.", "The hybrid's gaps of these glasses can miss those of real films by about 2 eV either way. Silica's is 9.9 eV against a measured 8.9 (Afanas'ev and Stesmans, 2000)."], "this_stack": {"electron_barrier_ev": 2.083, "hole_barrier_ev": 3.514, "r2scan_gap_at_one_k_point_ev": 0.753}, "mean_of_all_stacks": {"electron_barrier_ev": 2.255, "hole_barrier_ev": 3.343, "percent_with_a_gap": 80.0}, "partly_crystallised": false, "strongest_bragg_peak_of_the_cations": 0.15, "mean_atom_of_the_channel_faces": {"bonds_to_insulator_anions": 1.938, "bonds_to_insulator_cations": 0.0, "bonds_along_the_face": 0.0, "share_with_under_four_bonds": 0.062}, "largest_force_left_ev_angstrom": 0.098, "quench_ps": 13.8, "structure_from_learned_potential": {"lattice_angstrom": [[11.106, 0.0, 0.0], [0.0, 11.106, 0.0], [0.0, 0.0, 31.586]], "sites_fractional": [["Si", 0.0365, 0.0313, 0.4442], ["Ge", 0.2326, 0.2214, 0.4236], ["Si", 0.005, 0.4837, 0.4399], ["Ge", 0.2912, 0.7839, 0.4407], ["Si", 0.4887, 0.9993, 0.4402], ["Ge", 0.7798, 0.2831, 0.4422], ["Si", 0.5301, 0.5238, 0.4492], ["Ge", 0.7323, 0.7503, 0.443], ["Si", 0.123, 0.379, 0.391], ["Ge", 0.3933, 0.1236, 0.3897], ["Si", 0.1248, 0.8782, 0.4007], ["Ge", 0.3922, 0.6251, 0.3998], ["Si", 0.6239, 0.385, 0.4001], ["Ge", 0.8895, 0.1289, 0.3986], ["Si", 0.6212, 0.8834, 0.3966], ["Ge", 0.8857, 0.6321, 0.4016], ["Si", 0.0022, 0.2503, 0.3501], ["Ge", 0.245, 0.9987, 0.3518], ["Si", 0.0068, 0.7519, 0.3547], ["Ge", 0.2552, 0.5085, 0.3529], ["Si", 0.5139, 0.2588, 0.3516], ["Ge", 0.7519, 0.0058, 0.3541], ["Si", 0.5063, 0.7523, 0.3524], ["Ge", 0.7525, 0.508, 0.3547], ["Si", 0.1223, 0.125, 0.3077], ["Ge", 0.3778, 0.375, 0.3077], ["Si", 0.1223, 0.625, 0.3077], ["Ge", 0.3778, 0.875, 0.3077], ["Si", 0.6223, 0.125, 0.3077], ["Ge", 0.8778, 0.375, 0.3077], ["Si", 0.6223, 0.625, 0.3077], ["Ge", 0.8778, 0.875, 0.3077], ["Si", 0.0027, 0.0, 0.2637], ["Ge", 0.2472, 0.25, 0.2637], ["Si", 0.0027, 0.5, 0.2637], ["Ge", 0.2472, 0.75, 0.2637], ["Si", 0.5027, 0.0, 0.2637], ["Ge", 0.7472, 0.25, 0.2637], ["Si", 0.5027, 0.5, 0.2637], ["Ge", 0.7472, 0.75, 0.2637], ["Si", 0.1223, 0.375, 0.2198], ["Ge", 0.3778, 0.125, 0.2198], ["Si", 0.1223, 0.875, 0.2198], ["Ge", 0.3778, 0.625, 0.2198], ["Si", 0.6223, 0.375, 0.2198], ["Ge", 0.8778, 0.125, 0.2198], ["Si", 0.6223, 0.875, 0.2198], ["Ge", 0.8778, 0.625, 0.2198], ["Si", 0.0027, 0.25, 0.1758], ["Ge", 0.2472, 0.0, 0.1758], ["Si", 0.0027, 0.75, 0.1758], ["Ge", 0.2472, 0.5, 0.1758], ["Si", 0.5027, 0.25, 0.1758], ["Ge", 0.7472, 0.0, 0.1758], ["Si", 0.5027, 0.75, 0.1758], ["Ge", 0.7472, 0.5, 0.1758], ["Si", 0.1223, 0.125, 0.1319], ["Ge", 0.3778, 0.375, 0.1319], ["Si", 0.1223, 0.625, 0.1319], ["Ge", 0.3778, 0.875, 0.1319], ["Si", 0.6223, 0.125, 0.1319], ["Ge", 0.8778, 0.375, 0.1319], ["Si", 0.6223, 0.625, 0.1319], ["Ge", 0.8778, 0.875, 0.1319], ["Si", 0.0057, 0.0002, 0.089], ["Ge", 0.2522, 0.2479, 0.0882], ["Si", 0.0042, 0.4983, 0.087], ["Ge", 0.2522, 0.7432, 0.0866], ["Si", 0.5112, 0.9935, 0.0883], ["Ge", 0.7538, 0.2443, 0.0844], ["Si", 0.5101, 0.4917, 0.0916], ["Ge", 0.7497, 0.7465, 0.087], ["Si", 0.1273, 0.3743, 0.0444], ["Ge", 0.3976, 0.1281, 0.0469], ["Si", 0.1242, 0.876, 0.0456], ["Ge", 0.3893, 0.6073, 0.0478], ["Si", 0.6212, 0.3755, 0.0441], ["Ge", 0.896, 0.122, 0.0404], ["Si", 0.6283, 0.8715, 0.042], ["Ge", 0.8821, 0.6225, 0.0422], ["Si", 0.0347, 0.2408, 0.9974], ["Ge", 0.2404, 0.0286, 0.0071], ["Si", 0.9934, 0.7652, 0.0023], ["Ge", 0.2885, 0.4573, 0.0019], ["Si", 0.4953, 0.2655, 0.9981], ["Ge", 0.7859, 0.9721, 0.9988], ["Si", 0.513, 0.7258, 0.0053], ["Ge", 0.7221, 0.5202, 0.9991], ["O", 0.0916, 0.2075, 0.8406], ["Al", 0.2959, 0.2051, 0.941], ["O", 0.2134, 0.755, 0.8222], ["O", 0.3861, 0.1485, 0.8956], ["O", 0.7712, 0.066, 0.774], ["Al", 0.3604, 0.3289, 0.6583], ["O", 0.2714, 0.2241, 0.627], ["Al", 0.8823, 0.8028, 0.5208], ["Al", 0.9001, 0.8233, 0.6035], ["Al", 0.7844, 0.3941, 0.6497], ["O", 0.7456, 0.4366, 0.9489], ["N", 0.5136, 0.9019, 0.9096], ["Al", 0.8274, 0.2123, 0.7586], ["O", 0.0563, 0.4638, 0.8072], ["O", 0.5002, 0.4713, 0.8093], ["O", 0.8996, 0.9222, 0.5602], ["Al", 0.9847, 0.165, 0.6778], ["O", 0.1385, 0.5638, 0.8887], ["Al", 0.1428, 0.4512, 0.7582], ["Al", 0.579, 0.3236, 0.7078], ["Al", 0.5773, 0.9917, 0.6042], ["Al", 0.9958, 0.3272, 0.8301], ["O", 0.9615, 0.2004, 0.7318], ["Al", 0.8247, 0.5517, 0.5747], ["O", 0.1549, 0.1616, 0.9788], ["O", 0.9586, 0.4099, 0.8769], ["O", 0.7647, 0.2736, 0.4986], ["O", 0.8502, 0.828, 0.7924], ["Al", 0.5019, 0.1175, 0.5306], ["O", 0.5217, 0.8735, 0.6359], ["Al", 0.88, 0.7994, 0.8448], ["Al", 0.113, 0.6646, 0.5051], ["O", 0.2594, 0.535, 0.952], ["O", 0.4868, 0.2186, 0.7498], ["Al", 0.3587, 0.8688, 0.6457], ["O", 0.4992, 0.4939, 0.4977], ["O", 0.0869, 0.5328, 0.4775], ["O", 0.9161, 0.6569, 0.8577], ["O", 0.9574, 0.0168, 0.4867], ["O", 0.318, 0.483, 0.6604], ["O", 0.3555, 0.2578, 0.819], ["Al", 0.179, 0.6661, 0.9306], ["Al", 0.2546, 0.1839, 0.8563], ["O", 0.6524, 0.0877, 0.8757], ["Al", 0.5984, 0.782, 0.8806], ["O", 0.005, 0.7657, 0.4921], ["Al", 0.0288, 0.0523, 0.8425], ["Al", 0.2966, 0.1135, 0.5869], ["Al", 0.2714, 0.1132, 0.6729], ["O", 0.7778, 0.836, 0.6377], ["O", 0.8728, 0.5171, 0.6303], ["N", 0.5199, 0.3007, 0.6546], ["Al", 0.9731, 0.0532, 0.5402], ["N", 0.7365, 0.8021, 0.4969], ["O", 0.1225, 0.0975, 0.6951], ["O", 0.6709, 0.5067, 0.5585], ["O", 0.678, 0.7251, 0.6946], ["O", 0.1237, 0.6155, 0.6444], ["O", 0.7516, 0.8496, 0.8758], ["O", 0.3007, 0.8026, 0.5937], ["Al", 0.2365, 0.7294, 0.7664], ["Al", 0.6095, 0.8186, 0.5334], ["Al", 0.1576, 0.7281, 0.6064], ["N", 0.1656, 0.1089, 0.4574], ["O", 0.9133, 0.9085, 0.7123], ["O", 0.5771, 0.2486, 0.5519], ["Al", 0.2599, 0.4621, 0.9004], ["Al", 0.6294, 0.7493, 0.6357], ["O", 0.4055, 0.5844, 0.5777], ["Al", 0.0937, 0.9948, 0.6117], ["O", 0.8721, 0.4255, 0.547], ["O", 0.5755, 0.23, 0.9561], ["O", 0.0115, 0.8913, 0.8595], ["Al", 0.6053, 0.5809, 0.7031], ["O", 0.7676, 0.0299, 0.9487], ["N", 0.4897, 0.742, 0.8349], ["O", 0.4796, 0.7305, 0.5229], ["O", 0.6134, 0.6341, 0.9849], ["N", 0.3647, 0.3233, 0.9778], ["Al", 0.3307, 0.7102, 0.5467], ["O", 0.5762, 0.9684, 0.5489], ["Al", 0.3398, 0.7105, 0.8567], ["Al", 0.4383, 0.5411, 0.7635], ["O", 0.3089, 0.2465, 0.7028], ["Al", 0.8743, 0.3653, 0.9208], ["O", 0.8884, 0.6961, 0.5683], ["O", 0.4031, 0.7826, 0.9788], ["O", 0.5388, 0.3847, 0.8799], ["O", 0.3919, 0.9012, 0.4579], ["O", 0.6392, 0.7295, 0.5797], ["O", 0.3629, 0.5551, 0.8726], ["O", 0.9157, 0.377, 0.459], ["Al", 0.4045, 0.5929, 0.6334], ["Al", 0.505, 0.7995, 0.781], ["O", 0.9671, 0.3072, 0.9594], ["O", 0.8906, 0.1804, 0.5573], ["O", 0.0221, 0.0329, 0.785], ["O", 0.8869, 0.272, 0.6554], ["Al", 0.3292, 0.2331, 0.7596], ["O", 0.8764, 0.0815, 0.863], ["Al", 0.0158, 0.5472, 0.8549], ["Al", 0.3784, 0.9793, 0.7456], ["Al", 0.9901, 0.5609, 0.6672], ["O", 0.1485, 0.7595, 0.7217], ["Al", 0.8877, 0.9561, 0.7668], ["O", 0.3097, 0.0169, 0.9559], ["O", 0.0792, 0.4939, 0.7085], ["O", 0.8596, 0.2732, 0.8091], ["Al", 0.636, 0.3375, 0.9203], ["O", 0.5047, 0.4589, 0.7234], ["O", 0.5332, 0.6656, 0.7509], ["Al", 0.7565, 0.1903, 0.8471], ["O", 0.2501, 0.001, 0.629], ["O", 0.6167, 0.6288, 0.893], ["Al", 0.5032, 0.3193, 0.8279], ["O", 0.1663, 0.6554, 0.5574], ["O", 0.6902, 0.0969, 0.6179], ["O", 0.083, 0.2728, 0.5146], ["O", 0.3384, 0.1495, 0.5326], ["N", 0.2724, 0.5663, 0.7538], ["Al", 0.168, 0.8682, 0.8616], ["O", 0.1949, 0.0258, 0.8575], ["O", 0.9298, 0.6924, 0.6893], ["O", 0.6384, 0.6191, 0.4482], ["O", 0.5528, 0.6089, 0.6492], ["N", 0.2591, 0.7891, 0.903], ["O", 0.3567, 0.8303, 0.7613], ["Al", 0.8343, 0.1736, 0.6099], ["O", 0.9617, 0.0763, 0.6318], ["O", 0.73, 0.315, 0.6037], ["O", 0.2337, 0.3052, 0.9001], ["O", 0.5348, 0.0881, 0.4767], ["Al", 0.706, 0.3501, 0.5458], ["O", 0.7085, 0.4518, 0.6932], ["Al", 0.7713, 0.9966, 0.8957], ["O", 0.0701, 0.701, 0.9663], ["Al", 0.5378, 0.5867, 0.5442], ["Al", 0.9333, 0.3077, 0.5181], ["O", 0.2681, 0.0822, 0.7644], ["O", 0.624, 0.2222, 0.8147], ["O", 0.7637, 0.2838, 0.8934], ["Al", 0.5808, 0.227, 0.6097], ["O", 0.3654, 0.9855, 0.6907], ["O", 0.2578, 0.7264, 0.4927], ["Al", 0.3728, 0.8747, 0.9352], ["Al", 0.2261, 0.5956, 0.6909], ["Al", 0.8116, 0.796, 0.6912], ["O", 0.3316, 0.7126, 0.6655], ["O", 0.1711, 0.2931, 0.7634], ["Al", 0.5228, 0.5486, 0.8602], ["Al", 0.1832, 0.1542, 0.5146], ["N", 0.1307, 0.0597, 0.5604], ["N", 0.0506, 0.842, 0.6298], ["O", 0.6963, 0.2319, 0.7301], ["Al", 0.6099, 0.1238, 0.7671], ["O", 0.5297, 0.9735, 0.7682], ["Al", 0.1105, 0.138, 0.752], ["Al", 0.515, 0.0563, 0.8981], ["O", 0.8919, 0.8554, 0.9845], ["O", 0.4609, 0.1, 0.5982], ["Al", 0.037, 0.8143, 0.6893]]}, "structure_after_r2scan": {"lattice_angstrom": [[11.106, 0.0, 0.0], [0.0, 11.106, 0.0], [0.0, 0.0, 31.586]], "sites_fractional": [["Si", 0.024, 0.0293, 0.4413], ["Ge", 0.2244, 0.2165, 0.4224], ["Si", 0.9975, 0.4806, 0.4388], ["Ge", 0.2779, 0.7826, 0.4389], ["Si", 0.479, 0.9946, 0.438], ["Ge", 0.7694, 0.2851, 0.4391], ["Si", 0.5231, 0.522, 0.446], ["Ge", 0.724, 0.7447, 0.4408], ["Si", 0.1174, 0.3764, 0.3904], ["Ge", 0.3892, 0.1249, 0.3891], ["Si", 0.1165, 0.8772, 0.3992], ["Ge", 0.3833, 0.6262, 0.3997], ["Si", 0.6156, 0.3831, 0.3982], ["Ge", 0.8807, 0.1311, 0.3975], ["Si", 0.6167, 0.8804, 0.396], ["Ge", 0.8828, 0.6329, 0.4011], ["Si", 0.9983, 0.2481, 0.3492], ["Ge", 0.2407, 0.9972, 0.3516], ["Si", 0.0036, 0.7499, 0.3531], ["Ge", 0.2523, 0.5051, 0.3524], ["Si", 0.5103, 0.2561, 0.3502], ["Ge", 0.7482, 0.0028, 0.3532], ["Si", 0.5021, 0.75, 0.352], ["Ge", 0.7504, 0.5059, 0.3543], ["Si", 0.1223, 0.125, 0.3077], ["Ge", 0.3778, 0.375, 0.3077], ["Si", 0.1223, 0.625, 0.3077], ["Ge", 0.3778, 0.875, 0.3077], ["Si", 0.6223, 0.125, 0.3077], ["Ge", 0.8778, 0.375, 0.3077], ["Si", 0.6223, 0.625, 0.3077], ["Ge", 0.8778, 0.875, 0.3077], ["Si", 0.0027, 0.0, 0.2637], ["Ge", 0.2472, 0.25, 0.2637], ["Si", 0.0027, 0.5, 0.2637], ["Ge", 0.2472, 0.75, 0.2637], ["Si", 0.5027, 0.0, 0.2637], ["Ge", 0.7472, 0.25, 0.2637], ["Si", 0.5027, 0.5, 0.2637], ["Ge", 0.7472, 0.75, 0.2637], ["Si", 0.1223, 0.375, 0.2198], ["Ge", 0.3778, 0.125, 0.2198], ["Si", 0.1223, 0.875, 0.2198], ["Ge", 0.3778, 0.625, 0.2198], ["Si", 0.6223, 0.375, 0.2198], ["Ge", 0.8778, 0.125, 0.2198], ["Si", 0.6223, 0.875, 0.2198], ["Ge", 0.8778, 0.625, 0.2198], ["Si", 0.0027, 0.25, 0.1758], ["Ge", 0.2472, 0.0, 0.1758], ["Si", 0.0027, 0.75, 0.1758], ["Ge", 0.2472, 0.5, 0.1758], ["Si", 0.5027, 0.25, 0.1758], ["Ge", 0.7472, 0.0, 0.1758], ["Si", 0.5027, 0.75, 0.1758], ["Ge", 0.7472, 0.5, 0.1758], ["Si", 0.1223, 0.125, 0.1319], ["Ge", 0.3778, 0.375, 0.1319], ["Si", 0.1223, 0.625, 0.1319], ["Ge", 0.3778, 0.875, 0.1319], ["Si", 0.6223, 0.125, 0.1319], ["Ge", 0.8778, 0.375, 0.1319], ["Si", 0.6223, 0.625, 0.1319], ["Ge", 0.8778, 0.875, 0.1319], ["Si", 0.0011, 0.0023, 0.0886], ["Ge", 0.25, 0.2493, 0.0875], ["Si", 0.0012, 0.4988, 0.0869], ["Ge", 0.2487, 0.7464, 0.087], ["Si", 0.5068, 0.9956, 0.0874], ["Ge", 0.7512, 0.2461, 0.0847], ["Si", 0.5047, 0.4955, 0.0913], ["Ge", 0.7464, 0.747, 0.0866], ["Si", 0.1205, 0.3731, 0.0433], ["Ge", 0.3893, 0.1266, 0.0444], ["Si", 0.1156, 0.8742, 0.0454], ["Ge", 0.3809, 0.6097, 0.0471], ["Si", 0.6132, 0.3732, 0.0445], ["Ge", 0.8874, 0.1208, 0.0388], ["Si", 0.6188, 0.868, 0.0411], ["Ge", 0.8761, 0.6189, 0.0416], ["Si", 0.0284, 0.238, 0.9958], ["Ge", 0.2341, 0.0193, 0.0057], ["Si", 0.9811, 0.7661, 0.0021], ["Ge", 0.2754, 0.464, 0.0008], ["Si", 0.4825, 0.2706, 0.9975], ["Ge", 0.7723, 0.9699, 0.9983], ["Si", 0.5096, 0.7173, 0.003], ["Ge", 0.7163, 0.5131, 0.9991], ["O", 0.0659, 0.1994, 0.8409], ["Al", 0.2775, 0.2227, 0.9404], ["O", 0.1902, 0.7485, 0.8188], ["O", 0.3571, 0.1414, 0.8986], ["O", 0.7462, 0.0568, 0.7698], ["Al", 0.3387, 0.3218, 0.6562], ["O", 0.2516, 0.2186, 0.6243], ["Al", 0.8649, 0.7898, 0.5195], ["Al", 0.8843, 0.8118, 0.6017], ["Al", 0.7571, 0.3826, 0.6476], ["O", 0.7348, 0.4325, 0.9478], ["N", 0.4884, 0.8916, 0.9029], ["Al", 0.8019, 0.2046, 0.7565], ["O", 0.0315, 0.4544, 0.805], ["O", 0.4741, 0.459, 0.8058], ["O", 0.8865, 0.9107, 0.5578], ["Al", 0.9586, 0.1542, 0.6756], ["O", 0.1124, 0.561, 0.8863], ["Al", 0.1174, 0.4412, 0.7563], ["Al", 0.5542, 0.3157, 0.7055], ["Al", 0.5568, 0.9838, 0.6012], ["Al", 0.9715, 0.3186, 0.8285], ["O", 0.936, 0.1916, 0.7294], ["Al", 0.8053, 0.5407, 0.5732], ["O", 0.151, 0.1612, 0.9761], ["O", 0.9377, 0.4023, 0.8752], ["O", 0.7489, 0.2695, 0.4952], ["O", 0.8263, 0.821, 0.7893], ["Al", 0.4811, 0.1097, 0.5285], ["O", 0.501, 0.8676, 0.6334], ["Al", 0.8558, 0.7923, 0.8417], ["Al", 0.0991, 0.6582, 0.505], ["O", 0.2349, 0.5331, 0.9499], ["O", 0.4621, 0.2098, 0.7483], ["Al", 0.3371, 0.8702, 0.6395], ["O", 0.4909, 0.4913, 0.4942], ["O", 0.0822, 0.5257, 0.4763], ["O", 0.8894, 0.6476, 0.8522], ["O", 0.9454, 0.0091, 0.4835], ["O", 0.2929, 0.476, 0.6574], ["O", 0.3326, 0.2422, 0.8183], ["Al", 0.1548, 0.6623, 0.9281], ["Al", 0.2284, 0.1754, 0.8563], ["O", 0.6255, 0.0846, 0.8761], ["Al", 0.575, 0.7708, 0.876], ["O", 0.9849, 0.7502, 0.4899], ["Al", 0.0034, 0.0439, 0.8406], ["Al", 0.2733, 0.1076, 0.5839], ["Al", 0.2474, 0.1081, 0.6704], ["O", 0.757, 0.8267, 0.634], ["O", 0.8463, 0.505, 0.6284], ["N", 0.4982, 0.2924, 0.6517], ["Al", 0.954, 0.0443, 0.5372], ["N", 0.7202, 0.7951, 0.4949], ["O", 0.0985, 0.0918, 0.6925], ["O", 0.6523, 0.4986, 0.5564], ["O", 0.6546, 0.7165, 0.691], ["O", 0.0929, 0.6004, 0.6412], ["O", 0.7266, 0.8418, 0.8721], ["O", 0.2882, 0.8133, 0.5866], ["Al", 0.2116, 0.7189, 0.7631], ["Al", 0.5906, 0.8123, 0.53], ["Al", 0.1529, 0.7195, 0.6084], ["N", 0.1576, 0.0994, 0.454], ["O", 0.8906, 0.9009, 0.7093], ["O", 0.5569, 0.2412, 0.5488], ["Al", 0.2348, 0.4623, 0.8982], ["Al", 0.606, 0.7412, 0.6328], ["O", 0.3859, 0.5817, 0.5736], ["Al", 0.0719, 0.9866, 0.6087], ["O", 0.8546, 0.4167, 0.5453], ["O", 0.5611, 0.2353, 0.9555], ["O", 0.9884, 0.8823, 0.8566], ["Al", 0.5791, 0.5731, 0.7003], ["O", 0.7445, 0.0184, 0.9472], ["N", 0.4661, 0.7265, 0.8305], ["O", 0.4628, 0.7241, 0.5176], ["O", 0.6141, 0.6293, 0.9837], ["N", 0.3546, 0.3334, 0.9762], ["Al", 0.3149, 0.7119, 0.5433], ["O", 0.5563, 0.9606, 0.546], ["Al", 0.3163, 0.7018, 0.8531], ["Al", 0.4127, 0.5308, 0.7604], ["O", 0.286, 0.2404, 0.7008], ["Al", 0.8583, 0.3561, 0.92], ["O", 0.8668, 0.6855, 0.5667], ["O", 0.4034, 0.7539, 0.9714], ["O", 0.5197, 0.3767, 0.8769], ["O", 0.3799, 0.8985, 0.4549], ["O", 0.6123, 0.7194, 0.5765], ["O", 0.3386, 0.5466, 0.8687], ["O", 0.8993, 0.3811, 0.4567], ["Al", 0.3775, 0.5837, 0.629], ["Al", 0.4802, 0.7896, 0.7772], ["O", 0.9576, 0.2998, 0.9572], ["O", 0.8699, 0.1705, 0.5545], ["O", 0.9975, 0.0261, 0.7829], ["O", 0.8599, 0.2603, 0.6534], ["Al", 0.3048, 0.2224, 0.7579], ["O", 0.849, 0.0711, 0.8606], ["Al", 0.9906, 0.5394, 0.8524], ["Al", 0.3541, 0.9694, 0.742], ["Al", 0.9613, 0.5503, 0.6652], ["O", 0.1242, 0.7443, 0.7181], ["Al", 0.8638, 0.9489, 0.7638], ["O", 0.2933, 0.9819, 0.9567], ["O", 0.0514, 0.4831, 0.7067], ["O", 0.8357, 0.264, 0.8073], ["Al", 0.6193, 0.3387, 0.9182], ["O", 0.4774, 0.4496, 0.7198], ["O", 0.5073, 0.6558, 0.7469], ["Al", 0.7318, 0.1835, 0.8463], ["O", 0.2263, 0.9979, 0.6263], ["O", 0.5926, 0.6182, 0.8895], ["Al", 0.4801, 0.3084, 0.8255], ["O", 0.154, 0.6542, 0.5571], ["O", 0.6686, 0.0885, 0.6149], ["O", 0.0597, 0.2603, 0.5089], ["O", 0.3183, 0.1441, 0.5298], ["N", 0.2468, 0.5557, 0.7504], ["Al", 0.1455, 0.8605, 0.8592], ["O", 0.1715, 0.0177, 0.8551], ["O", 0.9047, 0.6852, 0.6858], ["O", 0.6405, 0.6063, 0.4436], ["O", 0.5214, 0.606, 0.6474], ["N", 0.2383, 0.7787, 0.8992], ["O", 0.3321, 0.8194, 0.7567], ["Al", 0.8124, 0.1646, 0.6071], ["O", 0.9394, 0.0672, 0.6288], ["O", 0.7081, 0.3054, 0.6006], ["O", 0.2117, 0.3069, 0.8979], ["O", 0.52, 0.0838, 0.4751], ["Al", 0.6851, 0.3424, 0.543], ["O", 0.6826, 0.4452, 0.6906], ["Al", 0.7431, 0.9875, 0.894], ["O", 0.0495, 0.7037, 0.9636], ["Al", 0.5223, 0.5843, 0.5422], ["Al", 0.9127, 0.2988, 0.5164], ["O", 0.2431, 0.0718, 0.7606], ["O", 0.6014, 0.2114, 0.8125], ["O", 0.7453, 0.2789, 0.8919], ["Al", 0.5588, 0.2189, 0.6067], ["O", 0.3425, 0.9786, 0.6872], ["O", 0.2394, 0.7275, 0.4906], ["Al", 0.3562, 0.8534, 0.9325], ["Al", 0.1923, 0.5808, 0.6879], ["Al", 0.7873, 0.7892, 0.6881], ["O", 0.2875, 0.7078, 0.6535], ["O", 0.1471, 0.283, 0.7619], ["Al", 0.4986, 0.54, 0.8561], ["Al", 0.1643, 0.1454, 0.5116], ["N", 0.111, 0.054, 0.5576], ["N", 0.0349, 0.8331, 0.6278], ["O", 0.6713, 0.2255, 0.7278], ["Al", 0.5856, 0.1143, 0.7646], ["O", 0.5052, 0.9633, 0.7648], ["Al", 0.0855, 0.1296, 0.7494], ["Al", 0.4865, 0.0477, 0.8966], ["O", 0.8796, 0.8556, 0.9843], ["O", 0.4397, 0.0918, 0.5946], ["Al", 0.0139, 0.8053, 0.6865]]}, "definitions": "The barrier for holes is the channel's valence edge less the insulator's, and that for electrons is the insulator's conduction edge less the channel's. By our own rule, the glass's valence edge passes over one filled level for every 20 anions, which in oxides usually puts it 0.2 to 0.7 eV under the highest, and with nitrogen can put it further. Its conduction edge passes over up to as many empty levels that are spread over fewer than ten atoms.", "run_times": ["r²SCAN and HSE06 on the channel's crystal in our DFT code (8 atoms): 40 s on 16 vCPUs (AMD EPYC).", "melt, quench and vibrations of the glass with PET-MAD, 6 runs (124 atoms): 1,336 to 3,092 s each on 4 vCPUs (AMD EPYC, Intel Xeon).", "r²SCAN relaxation of the glass in our DFT code, 6 runs (124 atoms): 96 to 401 s each on 16 vCPUs (AMD EPYC, Intel Xeon).", "levels of the glass in our DFT code, once with HSE06 and twice with dielectric-dependent PBE0, 6 runs (124 atoms): 102 to 258 s each on 16 vCPUs (AMD EPYC, Intel Xeon).", "melt and quench of the insulator on the channel with PET-MAD, 10 runs (249 atoms): 451 to 1,046 s each on 16 vCPUs (AMD EPYC, Intel Xeon).", "r²SCAN relaxation of the stack in our DFT code, 10 runs (249 atoms): 116 to 423 s each on 16 vCPUs (AMD EPYC, Intel Xeon)."]}